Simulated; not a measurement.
{"material": "amorphous Ti₄₂Ta₃₀Ge₂₈ oxide", "family": "optical oxide films and glasses", "design": {"base": "Ti", "second": "Ta", "second_percent": 30, "third": "Ge", "third_percent": 28, "fourth": null, "fourth_percent": 0}, "nominal_atomic_percent": {"Ge": 8.89, "O": 68.25, "Ta": 9.52, "Ti": 13.33}, "method": "One cell of this glass, which learned potentials quenched from the melt and DFT then relaxed. One cell's values scatter about the glass's. Springs kept the hot anions from pairing. So fast a quench leaves more disorder than a real glass has, and the composition may really crystallise or unmix. VASP then calculated the cells in r²SCAN+rVV10 at one k-point, without spin. A cell counts as relaxed if no force is over 0.15 eV/Å. A learned potential proposes how the ions follow a strain or a field, and directions in which it slides are pinned. That can leave one cell's modulus a fifth too high. The moduli are Voigt's averages, an upper bound. Neighbours are counted within 1.32 times the cation's usual distance to its three nearest anions, and their means are over the cations. The mean bond length averages each kind of bond's median. The formation energy is from the elements' crystals and molecules, whose runs had their own cutoff and k-meshes, with no correction. The electrons' responses are plain r²SCAN's. The spectrum is of independent electrons on a finer mesh, with the empty bands raised by HSE06's shift. Tauc's line is fitted where α is 30,000 to 200,000 per cm, and no gap is given where it ends well below the cells' lowest transitions. The index is at 633 nm, from ε∞ in a finite field, with that spectrum's dispersion.", "check_against_measurements": {"summary": "Against measurements on dense films and bulk glasses of oxides and oxynitrides, this method's mean error, and its root-mean-square error in a change, were: density 1% low and 5% (45 cases); Young's modulus 18% low and 21% (29 cases); index 1% high and 3% (34 cases); dielectric constant κ 3% low and 37% (76 cases); Tauc gap 13% low and 23% (31 cases, and 1 with no value). Over amorphous materials of all sorts, they were 1% high and 2% for 50 bond lengths, and 1% high and 13% for 53 coordination numbers. No formation energy or thermal conductivity was compared.", "properties": {"density": {"bar": "met", "least_change_taken_as_resolved": "12%"}, "Young's modulus": {"bar": "missed, with an error in a change of 21% (23% among films), against a bar of 11% and 64% for predicting no change", "least_change_taken_as_resolved": "26%"}, "refractive index": {"bar": "missed, with an error in a change of 4.1% among films, against a bar of 3.5% and 19% for predicting no change", "least_change_taken_as_resolved": "7%"}, "dielectric constant κ": {"bar": "missed, with an error in a change of 37% (45% among films), against a bar of 15% and 90% for predicting no change", "least_change_taken_as_resolved": "57%"}, "Tauc gap": {"bar": "missed, with an error in a change of 23%, against a bar of 9% and 39% for predicting no change", "least_change_taken_as_resolved": "26%"}, "mean bond length": {"bar": "missed, with an error in a change of 2.7% among films, against a bar of 2% and 22% for predicting no change", "least_change_taken_as_resolved": "4%"}, "mean coordination number": {"bar": "missed, with an error in a change of 13% (15% among films), against a bar of 10% and 69% for predicting no change", "least_change_taken_as_resolved": "17%"}}}, "atoms_in_the_cell": {"Ge": 9, "O": 71, "Ta": 10, "Ti": 14}, "density_g_per_cm3": 5.312, "youngs_modulus_gpa": 90.379, "mean_coordination": 5.273, "mean_bond_length_angstrom": 1.886, "formation_energy_ev_per_atom": -2.78, "static_dielectric_constant": 17.994, "refractive_index": 2.124, "tauc_gap_ev": 4.383, "bulk_modulus_gpa": 60.792, "shear_modulus_gpa": 36.087, "electronic_dielectric_constant": 4.316, "hse06_gap_between_levels_at_gamma_ev": 4.464, "failures": [], "structure_from_the_learned_potential": {"cubic_cell_side_angstrom": 11.078, "positions_angstrom": {"Ge": [[10.771, 3.493, 3.262], [3.742, 7.425, 2.829], [8.549, 10.53, 8.768], [5.995, 0.348, 3.972], [7.189, 1.68, 10.392], [6.232, 5.699, 6.856], [1.145, 6.346, 3.482], [7.429, 2.935, 7.557], [2.753, 8.154, 5.528]], "O": [[8.237, 6.308, 2.895], [0.125, 1.539, 6.724], [0.773, 5.393, 9.94], [5.582, 2.348, 10.653], [4.636, 6.15, 3.681], [6.969, 4.163, 1.191], [3.522, 3.429, 4.783], [8.021, 1.693, 0.839], [4.713, 0.725, 5.067], [4.954, 10.504, 0.285], [1.281, 9.238, 5.442], [4.297, 9.045, 9.144], [5.682, 6.931, 8.026], [4.865, 7.817, 1.574], [8.686, 6.92, 0.639], [0.446, 2.525, 1.92], [2.29, 9.35, 0.369], [8.705, 8.913, 3.717], [7.199, 0.071, 9.768], [10.006, 3.975, 7.91], [3.364, 3.784, 10.595], [0.785, 8.252, 9.363], [9.845, 0.708, 9.209], [3.791, 0.75, 8.976], [8.67, 1.707, 3.452], [10.702, 8.452, 1.13], [3.186, 6.924, 10.148], [9.226, 3.99, 2.512], [9.814, 8.288, 6.306], [7.889, 9.206, 1.094], [1.19, 2.359, 9.269], [2.71, 1.164, 0.393], [6.03, 1.71, 2.873], [5.475, 10.766, 7.417], [3.384, 8.715, 3.915], [2.265, 6.771, 2.182], [7.161, 4.633, 7.837], [4.905, 4.953, 6.025], [7.394, 8.989, 8.628], [8.627, 10.764, 7.025], [0.021, 6.512, 7.842], [10.156, 10.78, 4.945], [0.125, 11.055, 0.891], [10.82, 2.309, 4.568], [4.304, 8.474, 6.31], [9.539, 9.386, 9.872], [7.382, 6.159, 5.621], [5.918, 2.249, 7.042], [2.08, 6.563, 4.978], [5.499, 5.409, 10.434], [3.431, 2.786, 7.667], [6.285, 8.001, 10.673], [8.76, 6.712, 9.177], [0.31, 10.29, 7.402], [2.564, 0.508, 6.383], [6.81, 4.008, 4.008], [4.474, 3.925, 2.109], [5.838, 10.024, 2.957], [1.484, 10.772, 9.601], [7.982, 2.595, 9.15], [2.079, 7.833, 7.267], [10.695, 7.127, 3.361], [9.408, 4.575, 10.779], [8.586, 2.574, 6.281], [6.955, 8.75, 5.987], [0.995, 4.63, 3.263], [9.86, 4.614, 4.98], [1.261, 4.061, 6.3], [1.563, 0.377, 3.576], [2.983, 5.423, 7.873], [7.446, 0.111, 4.926]], "Ta": [[6.038, 9.287, 1.232], [0.958, 0.085, 5.457], [10.104, 5.355, 9.139], [4.882, 4.329, 3.879], [5.783, 8.936, 7.4], [4.371, 1.115, 6.913], [3.426, 10.323, 10.187], [1.847, 6.536, 8.857], [1.372, 0.971, 1.751], [0.436, 9.389, 10.871]], "Ti": [[8.195, 8.064, 10.262], [8.633, 9.39, 5.529], [2.872, 2.313, 9.72], [8.493, 5.143, 1.135], [4.975, 6.987, 9.844], [8.998, 1.141, 5.125], [10.704, 3.409, 6.28], [5.019, 3.921, 0.313], [7.563, 2.574, 2.338], [8.241, 5.228, 4.345], [0.355, 0.813, 8.524], [9.314, 7.908, 2.387], [3.073, 4.165, 6.536], [0.286, 8.465, 7.262]]}}, "structure_relaxed_by_dft": {"cubic_cell_side_angstrom": 11.01, "positions_angstrom": {"Ge": [[10.54, 3.304, 3.334], [3.544, 7.226, 2.785], [8.477, 10.49, 8.731], [5.921, 0.439, 3.959], [7.028, 1.613, 10.442], [6.466, 5.737, 6.713], [0.925, 6.112, 3.493], [7.401, 2.901, 7.541], [2.63, 8.125, 5.428]], "O": [[7.897, 6.461, 2.612], [0.143, 1.563, 6.853], [0.783, 5.3, 9.814], [5.4, 2.296, 10.616], [4.402, 5.972, 3.7], [6.92, 4.143, 1.106], [3.745, 3.246, 4.958], [7.741, 1.659, 1.034], [4.652, 0.527, 5.099], [4.89, 10.365, 0.233], [1.233, 9.272, 5.439], [4.242, 8.947, 8.985], [5.785, 6.939, 7.857], [4.776, 7.686, 1.631], [8.786, 6.925, 0.39], [0.264, 2.402, 1.918], [2.296, 9.222, 0.43], [8.776, 8.873, 3.739], [7.16, 11.0, 9.855], [10.018, 3.855, 7.874], [3.305, 3.861, 10.577], [0.79, 8.138, 9.345], [9.731, 0.728, 9.239], [3.731, 0.707, 8.927], [8.928, 2.106, 3.471], [10.69, 8.321, 1.306], [3.176, 6.888, 10.128], [9.18, 4.219, 2.39], [9.714, 8.259, 6.342], [7.786, 9.067, 1.249], [1.236, 2.321, 9.296], [2.692, 1.159, 0.428], [6.003, 2.063, 3.251], [5.5, 10.768, 7.463], [3.267, 8.593, 3.808], [2.005, 6.651, 2.171], [7.293, 4.627, 7.747], [5.109, 4.969, 5.945], [7.357, 8.976, 8.455], [8.523, 10.79, 6.973], [0.052, 6.446, 7.732], [10.095, 10.721, 4.996], [0.086, 10.896, 0.915], [11.006, 2.113, 4.69], [4.204, 8.495, 6.196], [9.474, 9.273, 9.82], [7.684, 6.247, 5.55], [5.921, 2.28, 6.869], [1.84, 6.552, 4.96], [5.504, 5.355, 10.263], [3.54, 2.838, 7.77], [6.215, 7.928, 10.548], [8.64, 6.631, 8.888], [0.285, 10.261, 7.437], [2.534, 0.622, 6.397], [6.963, 4.286, 3.883], [4.476, 3.912, 2.107], [5.72, 10.17, 2.809], [1.438, 10.629, 9.623], [7.794, 2.549, 9.186], [2.068, 7.796, 7.221], [10.229, 6.614, 3.43], [9.315, 4.513, 10.605], [8.592, 2.513, 6.315], [6.837, 8.816, 5.787], [0.958, 4.382, 3.318], [9.851, 4.334, 4.863], [1.431, 4.062, 6.366], [1.61, 0.366, 3.559], [3.222, 5.526, 7.856], [7.511, 0.213, 4.674]], "Ta": [[5.918, 9.14, 1.231], [0.95, 0.24, 5.435], [10.044, 5.303, 9.002], [5.003, 4.209, 3.904], [5.693, 8.923, 7.242], [4.361, 1.148, 6.912], [3.383, 10.194, 10.082], [1.867, 6.482, 8.783], [1.325, 0.937, 1.758], [0.456, 9.235, 10.904]], "Ti": [[8.11, 7.951, 9.975], [8.592, 9.368, 5.519], [2.917, 2.32, 9.766], [8.414, 5.204, 0.98], [4.924, 6.896, 9.647], [8.992, 1.176, 5.132], [10.809, 3.369, 6.279], [4.97, 3.942, 0.332], [7.539, 2.803, 2.424], [8.524, 5.531, 4.112], [0.339, 0.805, 8.596], [9.076, 7.96, 2.254], [3.249, 4.182, 6.579], [0.293, 8.461, 7.228]]}}, "run_times": ["melt and quench on the learned potential PET-MAD-S 1.6 (with VASP's single points, to correct its pressure), 6 runs (97 to 104 atoms): 9,710 to 25,073 s each on 4 vCPUs (AMD EPYC).", "r²SCAN+rVV10 relaxation in VASP, 6 runs (97 to 104 atoms): 878 to 6,551 s each on 16 vCPUs (AMD EPYC, Intel Xeon).", "r²SCAN response to a field in VASP, 4 runs (101 to 104 atoms): 2,247 to 3,206 s each on 16 vCPUs (AMD EPYC).", "r²SCAN+rVV10 force constants in VASP, 4 runs (101 to 104 atoms): 1,187 to 2,050 s each on 16 vCPUs (AMD EPYC).", "r²SCAN+rVV10 elastic constants in VASP, 5 runs (97 to 104 atoms): 1,962 to 2,449 s each on 16 vCPUs (AMD EPYC, Intel Xeon).", "HSE06 levels in VASP, 4 runs (101 to 104 atoms): 313 to 422 s each on 16 vCPUs (AMD EPYC, Intel Xeon).", "r²SCAN optical spectrum in VASP, 4 runs (101 to 104 atoms): 720 to 1,372 s each on 16 vCPUs (AMD EPYC, Intel Xeon).", "r²SCAN+rVV10 elastic constants in VASP, with no result: 1,918 s on 16 vCPUs (Intel Xeon)."]}